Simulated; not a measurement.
{"formula": "C10H20O4", "space_group": "P-1", "property": "Bader charges", "method": {"name": "r²SCAN+rVV10, with Bader's analysis of the density", "program": "our DFT code", "known_error": "In our tests on over 100 crystals, our DFT code's and VASP's mean charges of an element differed by 0.01 e in the median, and by about 0.3 e at most, in perchlorates, where our DFT code's match a calculation with all the electrons."}, "notes": ["Sites are numbered by element in the order of the structure's list, and are given only where an element's atoms differ by 0.05 e or more.", "A Bader charge is not an oxidation state: in a salt it's usually smaller, and in an alloy it also counts how the atoms share the space.", "Our own script averages the atoms' charges, and gives any maximum of the density on a bond between two like atoms of a non-metal or metalloid to those atoms.", "The remaining notes are on the crystal's structure and ground state.", "In a crystal of molecules, the gap in r²SCAN+rVV10 was typically 35 to 45% narrower than by G₀W₀ in our tests."], "values": {"mean_charges_e": {"C": 0.31, "H": 0.08, "O": -1.17}, "charges_of_unlike_sites_e": {"C1": -0.02, "C2": 0.1, "C3": 0.49, "C4": 0.04, "C5": 0.5, "C6": 1.01, "C7": -0.03, "C8": -0.02, "C9": 0.5, "C10": 0.49, "H1": 0.0, "H2": 0.02, "H3": 0.03, "H4": 0.02, "H5": 0.03, "H6": 0.02, "H7": 0.01, "H8": 0.01, "H9": 0.04, "H10": 0.03, "H11": 0.02, "H12": 0.64, "H13": 0.0, "H14": 0.03, "H15": 0.0, "H16": 0.02, "H17": 0.0, "H18": 0.64, "H19": 0.02, "H20": 0.03, "O1": -1.13, "O2": -1.13, "O3": -1.2, "O4": -1.22}, "mean_basin_volumes_Å3": {"C": 7.4, "H": 6.3, "O": 14.1}}, "structure": {"cell": {"a": 5.669, "b": 5.923, "c": 17.741, "alpha": 82.4, "beta": 86.65, "gamma": 61.44}, "sites": [["C", "2i", 0.0006, 0.065, 0.3729], ["C", "2i", 0.0338, 0.3079, 0.3663], ["C", "2i", 0.0789, 0.391, 0.1572], ["C", "2i", 0.1164, 0.6321, 0.1463], ["C", "2i", 0.1548, 0.1247, 0.8501], ["C", "2i", 0.1527, 0.3393, 0.2886], ["C", "2i", 0.2395, 0.4554, 0.6251], ["C", "2i", 0.2287, 0.2783, 0.4276], ["C", "2i", 0.2512, 0.641, 0.0697], ["C", "2i", 0.2942, 0.6063, 0.2118], ["H", "2i", 0.078, 0.9631, 0.5709], ["H", "2i", 0.0686, 0.5914, 0.8834], ["H", "2i", 0.1234, 0.9566, 0.8493], ["H", "2i", 0.1392, 0.9187, 0.6699], ["H", "2i", 0.1394, 0.6208, 0.0251], ["H", "2i", 0.1915, 0.8922, 0.3658], ["H", "2i", 0.1509, 0.2502, 0.4838], ["H", "2i", 0.2216, 0.2785, 0.6309], ["H", "2i", 0.2565, 0.1466, 0.7977], ["H", "2i", 0.2705, 0.2194, 0.1478], ["H", "2i", 0.2554, 0.45, 0.4244], ["H", "2i", 0.2764, 0.0049, 0.9584], ["H", "2i", 0.3213, 0.4772, 0.5689], ["H", "2i", 0.308, 0.7839, 0.2133], ["H", "2i", 0.3524, 0.17, 0.2819], ["H", "2i", 0.3819, 0.4358, 0.6676], ["H", "2i", 0.4257, 0.1106, 0.4219], ["H", "2i", 0.4096, 0.8759, 0.0725], ["H", "2i", 0.4556, 0.4776, 0.0709], ["H", "2i", 0.4985, 0.4459, 0.2062], ["O", "2i", 0.0201, 0.6423, 0.769], ["O", "2i", 0.1833, 0.5632, 0.2827], ["O", "2i", 0.2539, 0.8803, 0.0491], ["O", "2i", 0.3263, 0.0829, 0.9118]], "relaxed_in": "r²SCAN+rVV10", "starting_structure": "a measured one from the Crystallography Open Database"}, "ground_state": {"method": "r²SCAN+rVV10", "program": "our DFT code", "energy_above_hull_meV_per_atom": 137, "magnetic_order": "none"}, "notes_on_the_results": {"notes": ["The remaining notes are on the crystal's structure and ground state.", "Its volume ends 8% smaller than in the measured structure from which it began. The calculation leaves out thermal and zero-point expansion."]}, "run_times": {"this_property": ["Our DFT code, r²SCAN+rVV10 single point with Bader charges (68 atoms, 84 k-points): 39 s on 16 vCPUs (Intel Xeon)."]}}